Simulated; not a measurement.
{"formula": "Na6Mg2(CO3)4(SO4)", "space_group": "Fd-3", "property": "relaxed structure and formation energy", "method": {"name": "r²SCAN", "program": "dft", "known_error": "On oxides and halides in our tests, it missed measured formation enthalpies by 0.07 eV per atom and volumes by 1% on average. Its competing phases and elements may have used any of our builds. Put on one zero, their energies agreed within 0.13 meV per atom in nine of ten, but about one magnetic run in fifty ended in another state."}, "notes": ["A learned potential took the relaxation's first steps, and DFT finished it. No distortion of lower symmetry was looked for, except any that an order of spins or orbitals brings, so the crystal may be unstable against one.", "The hull is built from a list of measured and predicted phases of these elements, in the same method. Most of those were relaxed by a learned potential and then loosely by DFT, which in a few left the potential's cell as it was.", "A label such as O1 counts that element's sites, in the structure's order.", "The gap in r²SCAN is typically 20 to 30% too narrow, by our tests."], "caution": "Some of these results are doubtful; see the notes after them.", "values": {"formation_energy_eV_per_atom": -2.025, "energy_above_hull_meV_per_atom": 0, "cohesive_energy_eV_per_atom": 5.09, "band_gap_eV": 5.29, "gap_is_direct": true, "least_direct_gap_eV": 5.29, "density_g_per_cm3": 2.62, "volume_Å3_per_atom": 11.44, "magnetic_order": "none", "dimensions_of_bonding": 3, "is_polar": false, "nearest_neighbours_Å": {"C–O": 1.29, "S–O": 1.49, "Mg–O": 2.08, "Na–O": 2.37}, "neighbours": {"Na": "6 O (2 at 2.37, 2 at 2.40 and 2 at 2.47 Å) [2 more O at 3.21 Å]", "Mg": "6 O at 2.08 Å [MgO₆ octahedron, angles 86 to 94°]", "C": "3 O at 1.29 Å", "S": "4 O at 1.49 Å", "O1": "1 S at 1.49 Å and 3 Na at 2.47 Å", "O2": "1 C at 1.29 Å, 1 Mg at 2.08 Å and 2 Na at 2.37 and 2.40 Å"}, "shortest_distances_of_other_pairs_Å": {"Na–Mg": 3.28, "Na–Na": 3.52}, "lowest_mixture_of_other_formulas": [{"formula": "Na2Mg(CO3)2", "space_group": "R-3", "share_of_atoms": 0.759, "formation_energy_eV_per_atom": -2.038, "structure_is_from": "the Materials Project"}, {"formula": "Na2SO4", "space_group": "Fddd", "share_of_atoms": 0.241, "formation_energy_eV_per_atom": -1.969, "structure_is_from": "the Materials Project"}], "energy_above_that_mixture_meV_per_atom": -4}, "measured": ["Measured at 298 K: a = 13.904 Å (Schmidt et al., Acta Crystallographica E, 2006; COD 2210808). The relaxed volume is 1.3% smaller. In the measured cell, the relaxed fractional coordinates put every atom within 0.03 Å of its measured place.", "The measured refractive index is 1.508, for visible light (quoted by Fleischer et al., U.S. Geological Survey Bulletin 1627, 1984).", "Measured: density 2.59 g/cm³ (tychite, calculated from X-ray cell).", "Measured: density 2.6 g/cm³ (tychite).", "Measured: density 2.588 g/cm³ (tychite).", "Measured: volume 11.59 Å³/atom (298 K, diffraction)."], "structure": {"origin_choice": 2, "cell": {"a": 13.843}, "sites": [["Na", "48f", 0.4074, 0.125, 0.125], ["Mg", "16c", 0, 0, 0], ["C", "32e", 0.218, 0.218, 0.218], ["S", "8b", 0.625, 0.625, 0.625], ["O", "32e", 0.437, 0.437, 0.437], ["O", "96g", 0.0172, 0.1031, 0.2759]], "relaxed_in": "r²SCAN", "before_relaxation": {"source": "a measured one from the Crystallography Open Database", "space_group": "Fd-3", "origin_choice": 2, "cell": {"a": 13.904}, "sites": [["Na", "48f", 0.4062, 0.125, 0.125], ["Mg", "16c", 0, 0, 0], ["C", "32e", 0.2179, 0.2179, 0.2179], ["S", "8b", 0.625, 0.625, 0.625], ["O", "32e", 0.4364, 0.4364, 0.4364], ["O", "96g", 0.0163, 0.1033, 0.2747]]}}, "notes_on_the_results": {"notes": ["Through its 6 O, Na shares edges with 2 Mg and 1 S, and corners with 8 Na (Na–O–Na 95 to 119°) and 4 C. Through its 6 O, Mg shares edges with 6 Na, and corners with 6 C. Through its 3 O, C shares corners with 6 Na and 3 Mg. Through its 4 O, S shares edges with 6 Na.", "The formation energy is relative to bcc Na, hcp Mg, graphite, orthorhombic S₈ and O₂ molecules.", "Learned potentials relaxed some other structures of this formula and put them higher, and DFT didn't calculate them, so one may still be lower. The nearest is in space group Fd-3m, and is estimated to lie about 30 meV per atom higher.", "The relaxed crystal is itself among the listed phases, one from the Materials Project, and the Materials Project or the COD lists a sample in its space group.", "No moments survive from a start with parallel spins.", "The band gap is direct, at Γ."]}, "run_times": {"relaxation_and_ground_state": ["The learned potential PET-MAD, first guess at the structure, which DFT may not use (58 atoms): 12 s on 4 vCPUs (AMD EPYC).", "r²SCAN single point, 2 runs (58 atoms): 9 s (16 k-points, spin-polarised) and 11 s (4×4×4 k-mesh) on 16 vCPUs (AMD EPYC).", "r²SCAN relaxation (58 atoms, 16 k-points, 5 steps): 26 s on 16 vCPUs (AMD EPYC).", "r²SCAN single point with band energies (58 atoms, 16 k-points, bands at 20 k-points): 15 s on 16 vCPUs (AMD EPYC).", "r²SCAN single point with band energies (58 atoms, 16 k-points, bands at 2 k-points): 16 s on 4 vCPUs (AMD EPYC).", "Together these used 18 vCPU-minutes."]}}